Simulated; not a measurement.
{"formula": "Rb2TbYO4", "space_group": "P-3m1", "property": "point defect", "of": {"defect": "Mg on Tb's site"}, "method": {"name": "r²SCAN supercell at one k-point, searched from several starting structures in PBEsol, corrected for its size, and set against HSE06's band edges", "program": "VASP 6.6.1, with our DFT code for the band edges and the permittivity, and pydefect 0.10.1 for the correction", "known_error": "Twenty-four acceptors' levels were 0.26 eV from measured ones on average, and mostly too deep, and localised holes were up to 0.8 eV too deep; formation energies were 0.5 eV off for Schottky and Frenkel pairs, nearly all in halides, and a like calculation of neutral oxygen vacancies was 0.8 eV off."}, "notes": ["Charges from +3 to −1 were calculated, in a supercell of 72 atoms whose images lie 10.5 Å apart. There, at one mean-value k-point, away from Γ, VASP relaxed 16 defect structures with PBEsol, and then, with r²SCAN, the best at each charge that the defect held. A relaxation stops, often at its first step in the second functional, once it is predicted to gain under 4 meV more in the first or 8 meV in the second, and that gain is counted. One that runs out of steps may have up to 50 meV left. The size correction (after Kumagai and Oba) uses a static permittivity of 9.9 to 15.9 by axis.", "Aligned by the mean electrostatic potential, HSE06's valence-band top lies 0.73 eV below r²SCAN's, and its conduction-band bottom 0.26 eV above r²SCAN's, whose gap is 4.32 eV with the supercell's settings. The 4f electrons of Tb are held in the core, so any band edge, level or trapping that they would bring is left out. Unless it is said below, a deep level stays put while those edges move, so its depth changes by that edge's shift.", "The competing phases have Tb only as trivalent, so a real phase with another valence could raise the defect's least cost.", "A real Tb ion may take a hole itself, and turn tetravalent, so a state or level that has holes on other atoms may not be real.", "This Mg has no valence electron left to give once the defect's charge is −1, so at +1 the further holes are on the host's atoms. Only the nearest neighbours are listed, so longer bonds may be left out. HSE06 often makes so wide a gap too narrow, by a few tenths of an eV or, in the widest, by over 2 eV, so levels may lie further from one edge or both than is given, and one just inside the true gap may be missed. The edges' error also passes into the formation energies of charged states, and of those with a shallow or localised carrier.", "The remaining notes are on the crystal's structure and ground state.", "Tb is calculated as trivalent, with its 4f electrons held in the core, so their moment and levels are left out. Its PAW file is pslibrary's, regenerated with an added f projector that was set by agreement with VASP.", "Tb's filled 4f level can really lie above the anions' bands, and narrow the gap greatly.", "The gap in r²SCAN is usually too narrow, unless a real 4f level lies inside it."], "caution": "Some of these results are doubtful; see the notes after them.", "structure": {"cell": {"a": 3.489, "c": 13.017}, "sites": [["Rb", "2d", "1/3", "2/3", 0.2505], ["Tb", "1a", 0, 0, 0], ["Y", "1b", 0, 0, 0.5], ["O", "2d", "1/3", "2/3", 0.5877], ["O", "2d", "1/3", "2/3", 0.9112]], "relaxed_in": "r²SCAN", "starting_structure": "a calculated one from the Open Quantum Materials Database"}, "values": {"host_band_gap_eV": 5.31, "stable_charges": [1, 0, -1], "transition_levels": [{"charges": "+1/0", "above_valence_band_eV": null, "below_conduction_band_eV": null}, {"charges": "0/-1", "above_valence_band_eV": 1.32, "below_conduction_band_eV": 3.99, "kind": "hole localised at the defect"}], "formation_energy_with_fermi_level_at_valence_band_top_eV": {"+1": 1.29, "0": 1.79, "-1": 3.1}, "formation_energy_with_fermi_level_in_mid_gap_eV": 0.45, "growth_for_these_energies": {"favours_the_defect": "most", "chemical_potentials_from_elements_at_0_K_eV": {"Mg": -4.85, "Tb": -8.46}, "in_equilibrium_with": ["solid RbYO₂ from the Materials Project", "solid MgO from the Materials Project", "solid Rb₂O₂ from the Materials Project"]}, "unpaired_electrons_outside_4f_shells": {"+1": 0, "0": 1, "-1": 0}, "capture_of_a_carrier": {"charge_before": 0, "captures": "electron", "zero_phonon_line_eV": 3.99, "relaxation_energy_eV": 1.22, "mean_phonon_energy_meV": 44, "huang_rhys_factor": 27.7, "classical_barrier_to_nonradiative_capture_eV": 1.56, "emission_peak_if_radiative_eV": 2.76, "emission_width_at_300_K_eV": 0.66}}, "ground_state": {"method": "r²SCAN", "program": "our DFT code", "energy_above_hull_meV_per_atom": 0, "magnetic_order_without_4f_moments": "none"}, "notes_on_the_results": {"notes": ["The level (+1/0) isn't settled, since if the localised hole comes out too deep, it comes out too near the valence band. The crossing (+1/−1) doesn't depend on that, and lies 0.90 eV above the valence-band top. At the level (0/−1) the hole is localised on a pair of O that were 3.05 Å apart. Its energy is taken from the orbital that it empties, in the distorted cell with that orbital filled, since r²SCAN would spread it out, and moves with the valence-band top from r²SCAN to HSE06.", "At a charge of −1, it has 6 O at 2.28 to 2.34 Å, where Tb had 6 O at 2.32 Å. At a charge of +1, it has 6 O at 2.04 to 2.43 Å, where Tb had 6 O at 2.32 Å, and lies 0.4 Å off the site, and 2 O atoms have moved 0.8 Å towards the defect's site, and two O have formed a bond of 1.56 Å. At a charge of 0 the defect has the localised hole. It is shared by two O, which close from 3.05 to 2.60 Å and hold 41% of its orbital each.", "At a charge of 0 the defect can capture an electron from the conduction-band bottom, which frees 3.99 eV. The atoms then move, by 3.3 amu^½ Å in mass-weighted distance, and give 1.22 eV to phonons, so the emission peaks at 2.76 eV. Of that relaxation, 0.36 eV is the correction for the cell's size, mostly for the ions' polarisation beyond it. The motion and its forces are only those within the cell. By the forces that set off that motion, the phonons' mean energy is 44 meV, and so the Huang–Rhys factor is 28. That makes the band 0.55 eV wide at half its height in the cold, and 0.66 eV at 300 K. The two states' parabolas cross 1.6 eV up, which is the classical barrier to capture without light. Any error in HSE06's gap passes into these energies. Stiff modes rule the phonons' mean energy, so the Huang–Rhys factor is a lower bound. In our tests in GaN, this method's emission peaks were 0.15 to 0.9 eV too low.", "By this method a hole also traps itself in the perfect crystal, by 0.50 eV, so no more than the rest of its depth binds it to the defect.", "These numbers aren't settled, and are only for information. Counted from the valence-band top, the runs put the level (+1/0) at 0.49 eV.", "O₂ is taken as no richer than at 1000 K and 1 bar, and all else is at 0 K. With the Fermi level less than 2.20 eV below the conduction-band bottom its energy is below zero, so it would form until it had pushed the Fermi level back."]}, "run_times": {"this_property": ["Our DFT code, r²SCAN single point (8 atoms, 98 k-points): 7 s on 4 vCPUs (Intel Xeon).", "Our DFT code, HSE06 single point with band energies (8 atoms, 54 k-points, bands at 2 k-points): 17 s on 16 vCPUs (AMD EPYC).", "Our DFT code, r²SCAN single point with band energies (8 atoms, 225 k-points, bands at 4 k-points): 11 s on 4 vCPUs (Intel Xeon).", "Our DFT code, r²SCAN DFPT Γ-point phonons, permittivity and Born charges with their ground state (8 atoms, 98 k-points, 128-point k-mesh for the field's response in a reduced basis, 576-point k-mesh for the sum of the electric susceptibility): 57 s on 16 vCPUs (AMD EPYC).", "pydefect, finite-size charge corrections, 25 runs: 2 to 3 s each on 4 vCPUs (AMD EPYC), summing to 60 s.", "Its runs, timed or not, include those on the perfect crystal, and any on an element, but not those behind its hull of competing phases."]}}